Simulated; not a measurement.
{"formula": "Bi25GaO39", "space_group": "P1", "property": "point defect", "of": {"defect": "Sn on Bi's site", "site": ["Bi", "1a", 0.2458, 0.0747, 0.5759]}, "method": {"name": "HSE06 supercell at one k-point, with the atoms held where r²SCAN left them after a search in PBEsol, and corrected for its size", "program": "VASP 6.6.1, with our DFT code for the band gap and the permittivities, and pydefect 0.10.1 for the correction"}, "notes": ["Charges from +1 to −1 were calculated, in a supercell of 130 atoms whose images lie 10.2 Å apart. There, at one mean-value k-point, away from Γ, VASP relaxed eleven defect structures with PBEsol, and then, with r²SCAN, the best at each charge that the defect held. A relaxation stops, often at its first step in the second functional, once it is predicted to gain under 4 meV more in the first or 8 meV in the second, and that gain is counted. One that runs out of steps may have up to 50 meV left. The size correction (after Kumagai and Oba) uses a static permittivity of 38 to 48 by axis. Of three sites it is on the one that is lowest at a charge of −1, by 0.83 and 0.84 eV in PBEsol. Its other charges were started only there, and on another site its levels may differ. Of the 25 sites that Bi has, only three were calculated.", "But for a few atoms, the crystal's cell is nearly 2 copies of a smaller one. The smaller cell's bands and phonon branches are folded into this one's zone, so a gap may be direct, or a state or mode lie at Γ, only by that folding.", "Only the nearest neighbours are listed, so longer bonds may be left out.", "In such a compound of Bi, HSE06's gap may be too wide as well as too narrow, and the levels' depths err with it.", "The remaining notes are on the crystal's structure and ground state.", "With spin–orbit coupling a gap in r²SCAN is usually too narrow, so it needn't be nearer the real one than the gap without."], "caution": "The crystal's structure or ground state is in some doubt; see the notes after the results.", "values": {"host_band_gap_eV": 3.42, "stable_charges": [1, -1], "transition_levels": [{"charges": "+1/-1", "above_valence_band_eV": 1.86, "below_conduction_band_eV": 1.57}]}, "structure": {"cell": {"a": 8.879, "b": 8.917, "c": 14.404, "alpha": 90.49, "beta": 90.35, "gamma": 109.78}, "sites": [["Bi", "1a", 0, 0, 0], ["Bi", "1a", -0.0093, 0.3274, 0.5182], ["Bi", "1a", 0.0312, 0.6745, 0.6737], ["Bi", "1a", 0.094, 0.6238, 0.9245], ["Bi", "1a", 0.1637, 0.8296, 0.1884], ["Bi", "1a", 0.2048, 0.1954, 0.3286], ["Bi", "1a", 0.2458, 0.0747, 0.5759], ["Bi", "1a", 0.2575, 0.734, 0.435], ["Bi", "1a", 0.2844, 0.4213, 0.7579], ["Bi", "1a", 0.3459, 0.0473, 0.8391], ["Bi", "1a", 0.3502, 0.3806, 0.0089], ["Bi", "1a", 0.4443, 0.594, 0.237], ["Bi", "1a", 0.4908, 0.8289, 0.6709], ["Bi", "1a", 0.4948, 0.4823, 0.5016], ["Bi", "1a", 0.5032, 0.8379, 0.0175], ["Bi", "1a", 0.5411, 0.1866, 0.167], ["Bi", "1a", 0.593, 0.1214, 0.4161], ["Bi", "1a", 0.6543, 0.3284, 0.6891], ["Bi", "1a", 0.7102, 0.6765, 0.8521], ["Bi", "1a", 0.7547, 0.257, 0.9379], ["Bi", "1a", 0.7982, 0.9295, 0.247], ["Bi", "1a", 0.8206, 0.867, 0.5095], ["Bi", "1a", 0.8438, 0.5477, 0.3373], ["Bi", "1a", 0.9154, 0.0828, 0.7451], ["Bi", "1a", 0.9961, 0.3606, 0.1574], ["Ga", "1a", 0.7668, 0.6047, 0.0902], ["O", "1a", 0.0086, 0.1058, 0.2107], ["O", "1a", 0.0166, 0.6088, 0.4567], ["O", "1a", 0.09, 0.3192, 0.0326], ["O", "1a", 0.1558, 1.0021, 0.7067], ["O", "1a", 0.1846, 0.6669, 0.7815], ["O", "1a", 0.1971, 0.1494, 0.9042], ["O", "1a", 0.211, 0.6635, 0.2725], ["O", "1a", 0.2583, 0.7239, 0.5929], ["O", "1a", 0.2652, 0.8326, 0.9738], ["O", "1a", 0.274, 0.3154, 0.5927], ["O", "1a", 0.2945, 0.357, 0.2209], ["O", "1a", 0.3094, 0.035, 0.2794], ["O", "1a", 0.3195, 0.5284, 0.4202], ["O", "1a", 0.3334, 0.5278, 0.9015], ["O", "1a", 0.3853, 0.6059, 0.0924], ["O", "1a", 0.4484, 0.2858, 0.4044], ["O", "1a", 0.4572, 0.2952, 0.7886], ["O", "1a", 0.4773, 0.9274, 0.148], ["O", "1a", 0.4813, 0.0995, 0.604], ["O", "1a", 0.4893, 0.5909, 0.7082], ["O", "1a", 0.52, 0.1123, 0.9623], ["O", "1a", 0.5749, 0.8025, 0.537], ["O", "1a", 0.652, 0.5077, 0.1947], ["O", "1a", 0.6656, 0.5053, 0.9823], ["O", "1a", 0.6897, 0.6434, 0.404], ["O", "1a", 0.688, 0.1842, 0.2799], ["O", "1a", 0.7022, 0.1613, 0.7723], ["O", "1a", 0.7578, 0.3299, 0.4711], ["O", "1a", 0.7689, 0.2241, 0.0926], ["O", "1a", 0.7829, 0.819, 0.0941], ["O", "1a", 0.7695, 0.8501, 0.7222], ["O", "1a", 0.8127, 0.5292, 0.7844], ["O", "1a", 0.8247, 0.0418, 0.919], ["O", "1a", 0.8202, 0.0214, 0.4028], ["O", "1a", 0.8837, 0.0989, 0.5922], ["O", "1a", 0.9582, 0.7959, 0.2854], ["O", "1a", 0.9575, 0.7942, 0.9038], ["O", "1a", 0.9662, 0.4203, 0.6475], ["O", "1a", 0.972, 0.5912, 0.0987]], "relaxed_in": "r²SCAN", "starting_structure": "a calculated one from the Materials Project"}, "ground_state": {"method": "r²SCAN", "program": "our DFT code", "energy_above_hull_meV_per_atom": 3, "magnetic_order": "none"}, "notes_on_the_results": {"notes": ["VASP then ran HSE06 on three of the defect's structures and on the perfect cell, with the atoms held. Those are the states that were stable in r²SCAN or might become so, and the hybrid hasn't tested any other charge. The valence-band top is the perfect cell's highest level, moved by r²SCAN's step from its k-point to the true top, and the gap of 3.4 eV is HSE06's by our DFT code. These values leave out spin–orbit coupling, which narrows the ground state's gap by 0.26 eV.", "As the Fermi level rises through the gap, the defect's charge goes from +1 to −1. (+1/−1) lies 1.86 eV above the valence-band top and 1.57 eV below the conduction-band bottom. It takes more than one electron at once (negative U), and there the charge 0 lies 0.58 eV higher.", "Counting from the valence-band top, the study from r²SCAN's energies, in the same gap, has (+1/−1) at 1.75 eV.", "At a charge of −1, it has 3 O at 2.06 Å, where Bi had 3 O at 2.07 Å. At a charge of +1, it has 4 O at 1.95 to 2.05 Å, where Bi had 3 O at 2.07 Å, and lies 1.0 Å off the site, and one O atom has moved 0.7 Å towards the defect's site.", "The remaining notes are on the crystal's structure and ground state.", "The ground state's band edges weren't searched for again with spin–orbit coupling, so its gap with that may be too wide.", "Without spin–orbit coupling, a wide gap in r²SCAN of an oxide of Bi is typically within about 10% of the measured edge of absorption."], "on_the_method": {"known_error": "Twenty donors' levels were 0.13 eV from measured ones on average, but the eight deeper than 0.1 eV were 0.3 off and the worst 1.2."}}, "run_times": {"this_property": ["Our DFT code, r²SCAN single point (65 atoms, 12 k-points): 31 s on 16 vCPUs (AMD EPYC).", "Our DFT code, HSE06 single point with band energies (65 atoms, 6 k-points, bands at 1 k-point): 9.2 min on 32 vCPUs (AMD EPYC).", "Our DFT code, r²SCAN single point with band energies (65 atoms, 18 k-points, bands at 4 k-points): 32 s on 16 vCPUs (AMD EPYC).", "Our DFT code, r²SCAN DFPT Γ-point phonons, permittivity and Born charges with their ground state (65 atoms, 18 k-points, further k-points of its own for the field's response): 2.3 h on 16 vCPUs (AMD EPYC).", "pydefect, finite-size charge corrections, 12 runs: 2 to 4 s each on 4 vCPUs (AMD EPYC), summing to 32 s.", "Its runs, timed or not, include those on the perfect crystal, and the semilocal search for the defect's structures."]}}